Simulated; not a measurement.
{"formula": "PaO2", "space_group": "Fm-3m", "property": "electron–phonon coupling and superconductivity", "method": {"name": "Harmonic phonons and their coupling to the electrons by linear response in PBEsol, with spin–orbit coupling, and then the isotropic Eliashberg equations, with an assumed μ* of 0.13, the conventional value (arXiv:cond-mat/9604124), which we take at the phonons' root mean square energy", "program": "dft", "known_error": "In our tests on 11 heavy superconductors it gave 0.4 to 3.4 times the measured transition temperatures, and typically 0.8 times, but no crystal in those tests has f electrons among its bands."}, "notes": ["The mesh of phonons stands for a supercell 15 Å wide. The electrons' smearing of 0.4 eV, with which the phonons were calculated, can hide a weak charge-density wave. For the sums over the Fermi surface, the phonons and their coupling were interpolated onto a much denser mesh.", "A transition temperature of zero means that none was found down to 0.1 K.", "Our own script gets the gap at 0 K, which is Δ and not 2Δ, from the isotropic transition by Mitrović's fit, the coherence length from that gap, and the penetration depth from λ and the plasma energy, as means over directions for a crystal without defects.", "It's in PBEsol since we don't run r²SCAN's linear response with spin–orbit coupling.", "The remaining notes are on the crystal's structure and ground state.", "Few compounds of Pa have been made, so a missing competing phase is likelier than usual."], "caution": "Some of these results are doubtful; see the notes after them.", "structure": {"cell": {"a": 5.437}, "sites": [["Pa", "4a", 0, 0, 0], ["O", "8c", 0.25, 0.25, 0.25]], "relaxed_in": "r²SCAN", "starting_structure": "a measured one from the Crystallography Open Database"}, "values": {"electron_phonon_coupling_lambda": 0.35, "lambda_by_the_element_that_moves": {"Pa": 0.1, "O": 0.25}, "three_lowest_branches_share_of_lambda_percent": 28, "most_strongly_coupled_share_of_the_zone_that_gives_half_of_lambda_percent": 42, "superconducting_temperature_K": 0.16, "superconducting_temperature_at_other_mu_star_K": {"0.10": 0.57, "0.16": 0}, "superconducting_temperature_anisotropic_K": 0.63, "superconducting_temperature_by_mcmillans_formula_K": 0.2, "superconducting_temperature_by_allen_and_dynes_formula_K": 0.2, "superconducting_gap_meV": 0.025, "london_penetration_depth_nm": 81, "coherence_length_nm": 1200, "sommerfeld_coefficient_with_phonon_enhancement_mJ_per_K2_per_mol_of_formula_units": 10, "states_of_both_spins_at_fermi_level_per_eV_per_atom": 1.1, "plasma_energy_eV": 2.8, "root_mean_square_fermi_speed_1e6_m_per_s": 0.19, "coupling_weighted_logarithmic_mean_phonon_energy_meV": 34, "coupling_weighted_root_mean_square_phonon_energy_meV": 40, "lambda_times_mean_square_phonon_energy_meV2": 560, "phonon_energy_below_which_half_of_lambda_lies_meV": 42, "highest_phonon_energy_meV": 64}, "ground_state": {"method": "r²SCAN", "program": "dft", "energy_above_hull_meV_per_atom": 0, "magnetic_order": "none"}, "notes_on_the_results": {"notes": ["The values aren't for the structure given, but for the one to which it relaxes again in PBEsol without spin–orbit coupling, where its volume is 2.5% smaller.", "The density of states is averaged over much less than 0.1 eV, and a mean over that range differs from it.", "The anisotropic transition temperature is from equations that let the gap vary over the Fermi surface, and follow the density of states away from the Fermi level. At a quarter of that temperature, the middle 90% of the states at the Fermi level have gaps of 0.011 to 0.117 meV, a spread of 133% of their mean. With a transition under 1 K, that spread is unsure, and isn't among the values.", "With an eighth of the points on the mesh for the Fermi surface, λ comes out 3% higher, and the transition within 0.1 K. The full mesh's density of states is within 3% of the converged one. The phonons' own mesh wasn't refined.", "The Fermi level lies on a narrow peak, where the density of states is 29% above its mean over about 0.2 eV either way. The smeared phonons don't feel that peak, and scattering would wash it out, so λ may be too high. PBEsol treats the f electrons of Pa as ordinary band electrons, which is wrong where they are nearly localised. Their repulsion, which is left out, makes them heavier, and can break pairs or bind them without phonons, so the real heat capacity and transition may be quite different.", "A run warned that the anisotropic equations gave gaps of both signs. An assumed μ* can then stand for too little repulsion, so their transition temperature may be too high.", "The anisotropic transition temperature is over three times the isotropic one. It and the gaps' spread may rest on the coupling between a few states, which the mesh may not resolve.", "The remaining notes are on the crystal's structure and ground state.", "r²SCAN puts the filled 5f levels of protactinium too high and the empty ones too low, which can close a gap. Such salts are usually insulators, so the real crystal may well have a gap.", "Spin–orbit coupling takes the ground state's density of states at the Fermi level from 0.65 to 0.87 per eV per atom. So large a change may come from a sharp peak, and is then unreliable."]}, "run_times": {"this_property": ["PBEsol single point (3 atoms, 6×6×6 k-mesh): 4 s on 4 vCPUs (AMD EPYC).", "PBEsol relaxation, 2 runs (3 atoms): 5 s (1,024 k-points, 5 steps) and 14 s (17×17×17 k-mesh, 4 steps) on 4 vCPUs.", "PBEsol+SOC DFPT electron–phonon coupling with its ground state, Boltzmann resistivity and Eliashberg equations (3 atoms, 12×12×12 k-mesh, 4×4×4 q-mesh, 26×26×26 fine k- and q-mesh): 10 min on 60 vCPUs (Intel Xeon).", "Together these used 10 vCPU-hours."]}}